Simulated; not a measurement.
{"formula": "Rb2PdI2Br4", "space_group": "I4/mmm", "property": "refractive index and optical absorption", "method": {"name": "r²SCAN+rVV10 by independent particles, moved to HSE06's gap, without excitons, local fields, phonons or spin–orbit coupling", "program": "dft", "known_error": "In our tests on 54 crystals with direct gaps over 1.2 eV, it missed the refractive index measured below the gap by 3% on average, while Abbe numbers were about a quarter too high, and absorption near the edge was often only half the measured."}, "notes": ["If p, d or f levels of I form a band edge, spin–orbit coupling mixes them, which can brighten a weak or forbidden transition, though not one that parity forbids.", "The onsets share the error of HSE06's gap. In our tests on nine compounds of Pd, Pt or Ir without moments, none an oxide, fluoride or chloride, HSE06 missed the measured gap by 0.3 eV on average, either way.", "Coordinates of k are in the reciprocal axes of the conventional cell.", "The remaining notes are on the crystal's structure and ground state.", "With spin–orbit coupling a gap in r²SCAN+rVV10 is usually too narrow, so it needn't be nearer the real one than the gap without."], "caution": "Some of these results are doubtful; see the notes after them.", "structure": {"cell": {"a": 8.266, "c": 8.796}, "sites": [["Rb", "4d", 0, 0.5, 0.25], ["Pd", "2a", 0, 0, 0], ["I", "4e", 0, 0, 0.3364], ["Br", "8h", 0.2101, 0.2101, 0]], "relaxed_in": "r²SCAN+rVV10", "starting_structure": "a measured one from the Crystallography Open Database"}, "values": {"refractive_index_at_long_wavelengths": 2.87, "electronic_permittivity": 8.9, "refractive_index_at_589_nm": 2.27, "refractive_index_at_589_nm_by_polarisation": {"across c": 2.63, "along c": 1.54}, "birefringence_at_long_wavelengths": 1.729, "birefringence_at_589_nm": 1.088, "abbe_number": null, "onset_of_direct_absorption_at_1_per_μm_eV": 1.47, "onset_above_band_gap_eV": 0.42, "onset_of_direct_absorption_at_10_per_μm_eV": 1.53, "direct_absorption_at_589_nm_per_μm": 33, "efficiency_of_an_ideal_solar_cell_0.5_μm_thick_by_direct_absorption_percent": 22.2}, "ground_state": {"method": "r²SCAN+rVV10", "program": "dft", "energy_above_hull_meV_per_atom": 7, "magnetic_order": "none"}, "notes_on_the_results": {"notes": ["Every transition is moved up by 0.56 eV, which makes the least direct gap 1.32 eV, as in HSE06. The band gap in HSE06 is 1.05 eV, and without phonons nothing is absorbed between the two.", "The transition across r²SCAN+rVV10's least direct gap, at the zone-boundary point k = (0.5, 0.5, 0), is weak: its Kane energy 2|p|²/m is 0.06 eV, as a mean over polarisations (0.10 across c and 0.00 along c). The first transition at that point whose mean Kane energy is 1 eV or more lies 0.34 eV higher.", "The polarisations' onsets lie close together: their spread, from where one reaches 1 per μm to where all do, is 0.01 eV.", "Up to 8 eV, the mean ε₂, smoothed, has peaks of 26 at 1.7 eV, 8.4 at 2.9 eV and 2.9 at 5.1 eV.", "Light of 589 nm lies above the direct gap, so the index there is the real part of a complex one, which we haven't tested and which can change fast with the wavelength. The mean index rises by 0.1165 from 656 to 486 nm, for an Abbe number of 10.9, which doesn't count, since the crystal absorbs at or near those wavelengths.", "The mean indices, the absorption, its onsets and the efficiency are from n and k averaged over the three principal polarisations, whose permittivities are the eigenvalues of the complex tensor. The electronic permittivity is the mean of those eigenvalues in the static limit, and so needn't be the mean index squared. At 589 nm the three polarisations have indices of 1.54, 2.63 and 2.63, and coefficients 4πk/λ of 94, 2.0 and 2.0 per μm. Where the polarisations differ much, a real film or powder can be far from their mean, depending on its grains' size and orientation. For the first polarisation, ε₁ is negative, and a flat face would reflect 76% of the light, so the coefficient says how fast light dies away inside the crystal, and not how much of a beam is absorbed. Strong transitions at lower photon energies push at least one polarisation's ε₁ near or below zero there. Local fields and those transitions' lifetimes would move and weaken that resonance, so the values at this wavelength are only rough.", "Sunlight (AM1.5G) offers 45.6 mA/cm² above the band gap of 1.05 eV, of which a film 500 nm thick on a mirror, with no reflection at its front, absorbs 32.0 by direct transitions. With only the radiative loss of a perfect absorber with that gap, a film's efficiency would be 22.2%.", "Spin–orbit coupling, which is left out, narrows the least direct gap by 0.06 eV, and may move the onsets by as much.", "The remaining notes are on the crystal's structure and ground state.", "Its volume ends 6% smaller than in the measured structure from which it began, which is beyond the usual error.", "In r²SCAN+rVV10, a gap as narrow as this crystal's is often half the real one, or less."]}, "run_times": {"this_property": ["HSE06 single point with band energies (9 atoms, 75 k-points, bands at 4 k-points): 38 s on 16 vCPUs (AMD EPYC).", "r²SCAN+rVV10 single point with independent-particle optics, 2 runs (9 atoms, 5×5×5 k-mesh): 24 s (1 k-point for the optics, 21 empty bands) and 6.3 min (57 empty bands) on 4 vCPUs (AMD EPYC).", "Together these used 37 vCPU-minutes."]}}